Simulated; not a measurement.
{"film": "amorphous In–Ga oxide (In:Ga = 2:1)", "defect": "an oxygen vacancy", "method": "Plane-wave PAW DFT in VASP 6.6.1, with the potentials In_d, Ga_d_GW, Zn, O and H, at 450 eV, in a periodic amorphous cell of about 72 metal atoms, made self-consistent at the one k-point (¼, ¼, ¼). Each run begins with a rough one in PBEsol, which in a charged cell gives a BRMIX warning, as it starts from neutral atoms. Every run is a single point at a structure that r²SCAN relaxed in our DFT code, in a cell that a learned potential had quenched. A defect's structure is a minimum from a search about one site. It needn't be the lowest there, nor its charge the stable one. The cell has one defect for about 100 O, and a uniform background cancels any charge. Its O are matched to the perfect film's by the least movement, which also names any vacant site, and a distance from the defect is from the nearest of that site and its H. r²SCAN and LAK are meta-GGAs, and HSE06 is a screened hybrid. A quadrupole coupling, as NMR sees it, is C_Q = eQV_zz/h, where V_zz is the largest principal value in size of the electric field gradient at the nucleus, with the atoms at rest and no spin. η is that tensor's asymmetry, from 0 to 1, and near 1 the sign of C_Q means little. Q is 2.85783 for ²H, −25.58 for ¹⁷O, 772 for ¹¹⁵In, 107 for ⁷¹Ga and 122 for ⁶⁷Zn, in mb (Pyykkö, Mol. Phys. 116, 1328, 2018), the last good to 8%. The cores are frozen, so their polarisation is left out. The atoms described are any H, any hydroxyl's O, the nearest metal to any H on metal and, where electrons are trapped, the nearby metal or pair of metals whose spheres gain most s electrons in r²SCAN. Beside an H, those must also match the metals that hold the electrons in our DFT code. If that leaves no O or no metal, the most changed one is added, which is that within 4 Å whose 1s level the defect moves most, up or down. In, Ga and Zn count as bonded to O within 2.65, 2.35 and 2.5 Å, and to H within 2.45, 2.2 and 2.25, and H to O within 1.3.", "film's_making": "The film is modelled by 8 cubic, periodic and stoichiometric cells of 180 atoms, with no surface and no hydrogen of their own. A learned potential cooled each from a melt, at 10 K/ps from 1,900 to 700 K, at no pressure. r²SCAN relaxed the cells to zero pressure, though a cube keeps a shear stress of about 1 GPa, and aged them: it put a vacancy (neutral, and +2) or a proton at each O, or a hydride beside each metal atom, relaxed, undid that and relaxed again, and kept any form that was over 0.04 eV lower with no O–O or metal–metal bond. A wider search can still find lower ones. A sputtered or ALD film isn't made so, and its structure may differ.", "known_errors": "Against PySCF's r²SCAN with all electrons in 11 small molecules, the gradients at In, Ga and Zn were on average 10 to 12% too small with the usual potentials, and 2 to 4% with semicore ones, which free the next s and p shells. With either they were about 4% too small at O, and 3% too large at H. In four cells of amorphous InGaZnO₄, semicore potentials raised In's by 10%, Ga's by 9% and Zn's by 4%. No value here is corrected for that. In five defects' cells with the usual potentials, a cutoff of 600 eV or four k-points moved an element's in r²SCAN by under 1% on average. No larger cell was tried, and no second code has repeated a film.", "lab_check": "Against seven measured couplings of Zn, Ga and O in crystalline oxides and hydroxides, r²SCAN's median miss was 20%, which misses our bar of 15%, LAK's 20% and HSE06's 18%. r²SCAN's were 20 to 26% too small at three Ga, 43% at the one Zn, and up to 17% too large at three O. With semicore potentials, which we tried afterwards, its median miss was 18%. We found none at In or H, or in a film.", "series": "Quadrupole couplings: oxygen vacancies in amorphous In–Ga oxide (In:Ga = 2:1)", "cell": {"name": "cell 2, site 110", "atoms_with_no_defect": "In48 Ga24 O108", "side_Å": 13.15, "film's_density_g/cm³": 6.44}, "charge": "+2", "metals_about_the_vacant_site_in_the_perfect_film": "In2Ga", "atoms_within_4_Å_of_the_defect_or_described_below,_by_their_numbers_in_this_cell,_xyz_in_Å": "the vacant site: 0.00 0.00 0.00; O 126: 0.17 -2.04 0.08; In 36: -0.37 -1.00 1.96; In 26: 1.44 -1.15 -1.27; O 143: 1.96 1.08 -1.36; O 177: 0.10 -0.36 -2.67; O 125: -2.56 0.72 -0.63; Ga 67: 1.05 2.57 -0.78; O 102: -0.01 2.82 0.68; O 86: 0.32 1.03 2.76; O 153: -2.12 0.45 2.22; In 43: -1.95 -0.34 -2.44; Ga 65: -1.16 2.10 2.10; O 135: 1.71 -1.83 2.17; O 85: -2.04 -2.23 1.42; O 131: -2.50 -1.97 -1.29; In 17: -3.36 -0.88 0.51; O 114: 3.29 -1.28 -0.29; Ga 59: -1.36 -3.28 -0.11; O 171: 3.23 0.79 1.40; O 138: -0.01 2.86 -2.29; In 39: 1.10 1.25 -3.52; In 25: 2.19 2.02 2.62; Ga 56: 1.47 -3.47 1.34", "nuclei": [{"nucleus": "¹⁷O of atom 126", "is": "the most changed O within 4 Å", "neighbours_(and_how_many_O_each_metal_has)": "Ga at 1.97 Å (6 O), In at 2.06 Å (5 O), In at 2.22 Å (6 O), Ga at 2.30 Å (5 O)", "from_the_defect_Å": 2.05, "in_the_perfect_film": "Ga at 1.90 Å (6 O), Ga at 1.93 Å (5 O), In at 2.06 Å (6 O)", "moved_from_there_Å": 0.86, "in_the_perfect_film_in_r²SCAN": {"C_Q_MHz": 4.71, "η": 0.15}, "C_Q_MHz": {"r²SCAN": 2.87, "LAK": 2.71, "HSE06": 3.05}, "η": {"r²SCAN": 0.67, "LAK": 0.69, "HSE06": 0.66}}, {"nucleus": "¹¹⁵In of atom 36", "is": "the most changed metal within 4 Å", "neighbours": "O at 2.11, 2.14, 2.22, 2.25, 2.28 and 2.29 Å; nearest metal Ga at 3.14 Å", "from_the_defect_Å": 2.23, "in_the_perfect_film": "O at 2.10, 2.14, 2.15, 2.17, 2.28 and 2.29 Å; nearest metal Ga at 3.06 Å", "moved_from_there_Å": 0.24, "in_the_perfect_film_in_r²SCAN": {"C_Q_MHz": 132, "η": 0.97}, "C_Q_MHz": {"r²SCAN": 189, "LAK": 185, "HSE06": 199}, "η": {"r²SCAN": 0.73, "LAK": 0.73, "HSE06": 0.73}}], "other_atoms_within_4_Å": {"columns": "the atom (and its neighbours), its distance from the defect in Å, C_Q in MHz in the perfect film in r²SCAN, the same here in r²SCAN, LAK and HSE06, and η here in r²SCAN", "rows": ["In 26 (5 O, was 6 O) 2.24 109 -194 -192 -205 0.79", "O 143 (In3Ga) 2.62 3.38 -2.78 -2.64 -2.85 0.77", "O 177 (In3) 2.69 4.46 5.31 4.90 5.58 0.14", "O 125 (In2Ga) 2.74 6.17 5.22 4.87 5.45 0.55", "Ga 67 (4 O) 2.88 30.5 -13.7 -13.7 -14.4 0.78", "O 102 (InGa2, was In2Ga2) 2.90 -3.17 5.17 4.82 5.40 0.91", "O 86 (In3Ga) 2.97 1.36 -1.20 -1.06 -1.33 0.32", "O 153 (In2Ga2) 3.10 4.53 4.49 4.32 4.60 0.80", "In 43 (5 O) 3.15 177 132 130 140 0.66", "Ga 65 (5 O) 3.18 7.0 -9.8 -9.8 -10.0 0.80", "O 135 (In3Ga) 3.31 1.62 -2.23 -2.22 -2.21 0.93", "O 85 (In2Ga) 3.34 4.23 3.26 2.99 3.43 0.31", "O 131 (In2Ga2) 3.43 2.28 1.88 1.71 -1.99 0.99", "In 17 (6 O) 3.51 -169 150 149 157 0.50", "O 114 (In4) 3.54 2.60 3.04 2.80 3.22 0.41", "Ga 59 (6 O) 3.55 23.2 18.4 18.7 19.0 0.49", "O 171 (In3) 3.61 6.22 6.30 5.84 6.61 0.22", "O 138 (In3Ga) 3.66 3.25 -2.79 -2.57 -2.93 0.71", "In 39 (6 O) 3.89 -352 -393 -391 -417 0.43", "In 25 (5 O, was 6 O) 3.96 257 249 247 260 0.10", "Ga 56 (5 O) 4.00 9.7 -20.6 -20.7 -21.4 0.23"]}, "run_times": ["r²SCAN ground state, with core levels and field gradients, in VASP, 2 runs (179 to 180 atoms): 514 to 943 s each on 16 vCPUs (AMD EPYC, Intel Xeon).", "LAK ground state, with core levels and field gradients, in VASP (179 atoms): 710 s on 16 vCPUs (Intel Xeon).", "HSE06 ground state, with core levels and field gradients, in VASP (179 atoms): 3,104 s on 16 vCPUs (AMD EPYC)."]}